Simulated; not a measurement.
{"formula": "SrGd2O4", "space_group": "Pnma", "property": "surface energy and band edges", "of": {"face": "(0 0 1)", "termination": "O, with O at 0.43 Å and Sr at 0.81 Å beneath it as cut"}, "method": {"name": "r²SCAN on a slab, with HSE06 for the band edges that are marked so", "program": "dft", "known_error": "Magnets with a gap are untested, and on ten faces of other crystals ionisation energies were on average 0.8 eV too low in r²SCAN and 0.4 eV off in HSE06, and up to 1.7 and 1.1 too low."}, "notes": ["The slab was started in the crystal's magnetic order, and no other was tried at the face.", "The band edges are the crystal's own, and leave out the face's states in the gap.", "The moments are sizes, for each element's outermost atoms, however deep those lie. Each is within a sphere whose radius is about 0.4 of its atom's shortest bond, so a change in that bond at the face changes the value by that alone.", "The cut breaks 17.1 Sr–O (2.72 to 2.94 Å) and 5.7 Gd–O (2.28 Å) bonds per nm², for the two new faces together.", "The slab's atoms weren't shaken in DFT, so any distortion that orders the orbitals at the face may have been missed. In our tests with a U on six faces whose ions have a choice of orbitals, shaking lowered two surface energies, by 12 and 23%.", "The slab is bare and stoichiometric. A learned potential (PET-OMat, with Tb for Gd) chose its cut and starting positions, from which r²SCAN relaxed it, with its middle held. A reconstruction may have been missed.", "The remaining notes are on the crystal's structure and ground state.", "The gap in r²SCAN is typically 20 to 30% too narrow, by our tests.", "r²SCAN can choose the wrong magnetic order, or give one to a crystal that really has none."], "caution": "Some of these results are doubtful; see the notes after them.", "values": {"surface_energy_J_per_m2": 0.94, "ionisation_energy_eV": 5.46, "electron_affinity_eV": 1.48, "ionisation_energy_hse06_eV": 6.21, "electron_affinity_hse06_eV": 1.14, "gap_at_face_eV": 3.45, "filled_surface_states_above_valence_top_eV": 0.25, "empty_surface_states_below_conduction_bottom_eV": 0.28, "tensile_surface_stress_averaged_over_directions_N_per_m": -0.3, "outer_atoms_move_out_from_slab_middle_A": {"O": -0.23}, "moment_within_spheres_of_topmost_atoms_μB": {"Gd": 6.81}, "their_moment_within_spheres_in_the_crystal_μB": {"Gd": 6.84}}, "structure": {"cell": {"a": 10.131, "b": 3.47, "c": 12.054}, "sites": [["Sr", "4c", 0.2508, 0.25, 0.1487], ["Gd", "4c", 0.4176, 0.25, 0.3888], ["Gd", "4c", 0.4255, 0.25, 0.8875], ["O", "4c", 0.009, 0.25, 0.2841], ["O", "4c", 0.1302, 0.25, 0.5185], ["O", "4c", 0.2146, 0.25, 0.8195], ["O", "4c", 0.4273, 0.25, 0.5794]], "relaxed_in": "r²SCAN", "starting_structure": "a measured one from the Crystallography Open Database", "slab": {"atoms": 56, "thickness_A": 24.1, "surface_cell": {"a": 3.47, "b": 10.13, "gamma": 90.0}}}, "ground_state": {"method": "r²SCAN", "program": "dft", "energy_above_hull_meV_per_atom": 0, "magnetic_order": "antiferromagnetic"}, "notes_on_the_results": {"notes": ["The surface stress isn't converged with thickness: a thinner slab gives -0.5 N/m."]}, "run_times": {"this_property": ["The learned potential PET-OMat, first guess at the structure, which DFT may not use (28 atoms): 8 s on 4 vCPUs (Intel Xeon).", "The learned potential PET-OMat, screening and relaxations of candidate slabs, 4 runs: from 58 s (at most 96 atoms, 1 face) to 8.0 min (at most 200 atoms, 7 faces) on 16 vCPUs, summing to 13 min.", "r²SCAN relaxation in a fixed cell, 6 runs (spin-polarised, cell with vacuum): from 4.8 min (28 atoms, 10 k-points, 8 steps) to 80 min (84 atoms, 14 k-points, 8 steps) on 16 vCPUs, summing to 3.6 h.", "r²SCAN single point, 3 runs (28 atoms, spin-polarised): from 93 s (24 k-points) to 4.1 min (12 k-points, cell with vacuum) on 4 vCPUs (AMD EPYC), summing to 8.5 min.", "r²SCAN single point, 12 runs (spin-polarised): from 33 s (28 atoms, 36 k-points) to 29 min (84 atoms, 18 k-points, cell with vacuum) on 16 vCPUs, summing to 1.7 h.", "r²SCAN single point (84 atoms, 64 k-points, spin-polarised, cell with vacuum): 49 min on 32 vCPUs (AMD EPYC).", "r²SCAN single point with band energies, 3 runs (bands at 23 k-points, spin-polarised, cell with vacuum): from 10 min (56 atoms, 12 k-points) to 59 min (84 atoms, 18 k-points) on 16 vCPUs (AMD EPYC), summing to 1.7 h.", "r²SCAN single point with band energies, 2 runs (28 atoms, bands at 1 k-point, spin-polarised): 98 s (12 k-points) and 2.0 min (24 k-points) on 4 vCPUs (AMD EPYC).", "HSE06 single point with band energies (28 atoms, 12 k-points, bands at 1 k-point, spin-polarised): 7.3 min on 16 vCPUs (AMD EPYC).", "HSE06 single point, 2 runs (spin-polarised, cell with vacuum): 24 min (28 atoms, 8 k-points) and 51 min (56 atoms, 4 k-points) on 16 vCPUs (AMD EPYC).", "HSE06 single point (56 atoms, 10 k-points, spin-polarised, cell with vacuum): 87 min on 32 vCPUs (AMD EPYC).", "Together these used 210 vCPU-hours.", "These runs were for 4 cuts of its faces together."]}}